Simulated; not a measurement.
{"formula": "Y3HgCd3Ga2", "space_group": "P-62m", "property": "optical response and colour of a metal", "method": {"name": "r²SCAN", "program": "dft", "known_error": "In our tests on 21 metals, its reflectance near 633 nm missed the measured one by 4 percentage points in the median, but by 19 to 28 in copper, TiN and AuAl₂, and in an earlier test by 38 in VN."}, "notes": ["The spectrum is that of independent particles, without local fields or spin–orbit coupling. The free electrons' damping isn't calculated, but taken as 0.1 eV. The transitions between bands are smeared by 0.1 eV, and their lifetimes, which would smooth peaks and dips, are left out.", "A reflectance is a flat surface's at normal incidence, and the colour is that of its mirror reflection in daylight. They and ε are means over polarisations. The film is free-standing and has that mean ε, and the sunlight is AM1.5G. The sphere is far smaller than the wavelength, and a value for a range is a mean over photon energy. The dip is the lowest clear local minimum from 390 to 750 nm, and its place is only rough.", "The lowest plasmon is taken as the first energy at which ε₁ rises through zero with an ε₂ under 2, or under 5 if that zero is sharp. The strongest peak of energy loss can lie far higher. Over 8 eV ε₁ often grazes zero, so the plasmon can be many eV wide, and another zero could have counted. Its energy hasn't been tested against measurement."], "values": {"unscreened_plasma_energy_of_free_electrons_eV": 2.83, "least_unscreened_plasma_energy_over_polarisations_eV": 2.48, "polarisation_of_plasmon_and_onset": "along c", "lowest_plasmon_eV": 11.58, "interband_onset_eV": null, "reflectance_percent": {"450 nm": 59, "550 nm": 54, "633 nm": 53, "650 nm": 52}, "permittivity_at_633_nm": {"ε1": 6.2, "ε2": 25}, "dip_in_reflectance": {"wavelength_nm": 720, "reflectance_percent": 51}, "interband_ε2": {"0.5 eV": 38, "0.75 eV": 30, "1 eV": 23, "1.25 eV": 24, "1.5 eV": 24, "2 eV": 25, "3 eV": 12, "5 eV": 7.3}, "colour_CIELAB": {"L*": 79, "a*": -1, "b*": -3, "C*": 3}, "sunlight_absorbed_by_an_opaque_piece_percent": 45, "daylight_through_a_10_nm_film_percent": 18, "width_of_hyperbolic_range_eV": 0.0, "absorption_of_a_small_sphere_in_water_um2_per_um3": {"400 to 700 nm": 13, "700 to 1350 nm": 5.2}, "mean_interband_ε2_from_800_to_2500_nm": 27}, "structure": {"cell": {"a": 7.298, "c": 4.43}, "sites": [["Y", "3f", 0.4239, 0, 0], ["Hg", "1a", 0, 0, 0], ["Cd", "3g", 0.7442, 0, 0.5], ["Ga", "2d", "1/3", "2/3", 0.5]], "relaxed_in": "r²SCAN", "starting_structure": "a calculated one from the Open Quantum Materials Database"}, "ground_state": {"method": "r²SCAN", "program": "dft", "energy_above_hull_meV_per_atom": 0, "magnetic_order": "none"}, "notes_on_the_results": {"notes": ["The free electrons' plasma energy is 2.83 eV (2.5 across c and 3.4 along c). The plasmon is given for light polarised along c, where the crystal conducts best. That polarisation's ε₁ first rises through zero at 1.37 eV, but with an ε₂ of 15 that is too damped to count as a plasmon. The lowest zero that is sharp, or has little loss, is the plasmon at 11.58 eV.", "For light polarised along c, the ε₂ of the transitions between bands is already over 1 at 0.3 eV, the lowest energy that is looked at, so no onset is given. A clear window, in which it stays under 1 just above the plasmon, is looked for only where the plasmon lies under 5 eV.", "At 633 nm, by axis, ε is 5.3 + 30i across c and 8.2 + 15i along c. Depending on the polarisation, it reflects 58% across c and 43% along c, a contrast of 14 points by the unrounded values.", "The absorption of a small sphere of it in water has no strong, clear peak between 0.5 and 5 eV, but rises to 73 μm² per μm³ by 5 eV. The sphere's plasmon needs ε₁ near −3.5 and a small ε₂.", "From 0.39 eV to 1.37 eV, ε₁ is negative for one polarisation and positive for another, and that is the widest of several such stretches. But to count as hyperbolic it has to be larger in size than ε₂ in both, and no such range is 0.05 eV wide. Within that stretch it comes nearest at 0.67 eV, where ε is 26 + 30i across c and −38 + 43i along c."]}, "run_times": {"this_property": ["r²SCAN single point with independent-particle optics (9 atoms, 360 k-points, 143 bands, k·p interpolation between the k-points): 2.4 min on 4 vCPUs (Intel Xeon)."]}}